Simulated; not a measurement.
{"formula": "Sr2Cd(BO3)2", "space_group": "C2/m", "property": "orbital make-up of the electronic states", "method": {"name": "r²SCAN, with Löwdin's projections of the states", "program": "our DFT code", "known_error": "In our tests on 61 crystals, our DFT code and VASP agreed within 0.05 eV on a centre and 1 point on a share nine times in ten, but another choice of orbitals often changes a share by 10 to 60% of itself, and typically moves a centre by 0.1 eV, or by 0.3 for an early metal's d and 0.7 for a metal's p."}, "notes": ["Our DFT code projects the states on free atoms' orbitals, made orthogonal by Löwdin's method, and our own script averages over energy, so counts and shares are approximate.", "A shell's centre is the mean energy of the middle 80% of its filled states, over all its element's atoms, and its marks are the means around their 10% and 90% points. Its count includes its share of the bonds, so a formally empty shell has one too.", "What a shell has below the lowest energy that is counted, as in the 2s bands of N, O and F, is left out, so its count can be short.", "In our tests against measurement (in arXiv:1505.05245 and arXiv:2007.11150), r²SCAN put the d states of Zn and Cd 1.6 to 3.2 eV too high.", "Energies are from the valence-band top, and states are counted down to −12 eV, or −17 for Cd 4d. A shell may have gaps between its marks, so its centre is a mean and needn't be a level. Weight in a distant band can pull a mark far out, and the centre too.", "The shares of the highest filled and the lowest empty state are means over any states that are degenerate with them. Those within 0.3 eV can differ, since a flatter band nearby can outweigh that state.", "The empty d shell of Sr is projected on for the shares, and not for the counts.", "The d shell of Sr is wide enough to take in part of the neighbours' states, so its weight in the filled states can be too high.", "The remaining notes are on the crystal's structure and ground state.", "The gap in r²SCAN is typically 20 to 30% too narrow, by our tests."], "caution": "Some of these results are doubtful; see the notes after them.", "structure": {"cell": {"a": 9.296, "b": 5.224, "c": 6.36, "beta": 118.34}, "sites": [["Sr", "4i", 0.2047, 0, 0.6886], ["Cd", "2a", 0, 0, 0], ["B", "4i", 0.4532, 0, 0.2495], ["O", "4i", 0.2867, 0, 0.151], ["O", "8j", 0.0412, 0.273, 0.2978]], "relaxed_in": "r²SCAN", "starting_structure": "a calculated one, made by putting other elements into a structure from the Materials Project or the Crystallography Open Database and relaxing it with the learned potential PET-OMat"}, "values": {"filled_shells": {"Cd 4d": {"electrons_per_atom": 9.9, "centre_eV": -6.54, "lower_mark_eV": -7.2, "upper_mark_eV": -4.2}, "B 2p": {"electrons_per_atom": 1.0, "centre_eV": -4.22, "lower_mark_eV": -5.8, "upper_mark_eV": -2.8}, "O 2p": {"electrons_per_atom": 5.1, "centre_eV": -2.57, "lower_mark_eV": -5.7, "upper_mark_eV": -0.6}}, "shares_within_0.3_eV_of_the_valence_band_top_percent": {"O 2p": 92, "Cd 4d": 4, "Sr 4d": 2, "the rest": 1}, "shares_within_0.3_eV_of_the_conduction_band_bottom_percent": {"O 2p": 6, "Sr 4d": 2, "B 2p": 1, "the rest": 91}, "shares_of_the_highest_filled_state_percent": {"O 2p": 89, "Cd 4d": 8, "Sr 4d": 2, "the rest": 1}, "shares_of_the_lowest_empty_state_percent": {"O 2p": 4, "Sr 4d": 1, "B 2p": 1, "the rest": 94}}, "ground_state": {"method": "r²SCAN", "program": "our DFT code", "energy_above_hull_meV_per_atom": 0, "magnetic_order": "none"}, "notes_on_the_results": {"notes": ["The rest of the states lies in shells that aren't named, such as most elements' outer s, or in no orbital, as between the atoms. At the conduction-band bottom it is so large that the named shells are a poor description. Most metals' empty p shells aren't projected on, so their neighbours' counts and shares take in part of that weight."]}, "run_times": {"this_property": ["Our DFT code, r²SCAN single point with density of states, 2 runs (11 atoms, 180 k-points, 1,960-point k-mesh for the density of states): 37 to 45 s each on 16 vCPUs (Intel Xeon).", "Of these, the runs added for the analysis of the shells (methods run: r²SCAN) used 12 vCPU-minutes.", "Of these, the runs added for the analysis of the band edges (methods run: r²SCAN) used 9.9 vCPU-minutes.", "A calculation may also rest on runs that weren't added for it."]}}